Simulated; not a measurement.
{"formula": "Zr5BSb3", "space_group": "P6_3/mcm", "property": "relaxed structure and formation energy", "method": {"name": "r²SCAN", "program": "dft", "known_error": "On compounds other than oxides and halides in our tests, it missed measured formation enthalpies by 0.06 eV per atom and volumes by 1.6% on average. Its competing phases and elements may have used any of our builds. Put on one zero, their energies agreed within 0.13 meV per atom in nine of ten, but about one magnetic run in fifty ended in another state."}, "notes": ["A learned potential took the relaxation's first steps, and DFT finished it. No distortion of lower symmetry was looked for, except any that an order of spins or orbitals brings, so the crystal may be unstable against one.", "The values with spin–orbit coupling rest on a further run, with no atom moved. All the others leave it out.", "The hull is built from a list of measured and predicted phases of these elements, in the same method. Most of those were relaxed by a learned potential and then loosely by DFT, which in a few left the potential's cell as it was.", "In our tests the cohesive energies of 22 transition metals missed by 0.4 eV per atom on average, and a compound carries its elements' errors in proportion.", "The states at the Fermi level are averaged over about 0.1 eV.", "A label such as Zr1 counts that element's sites, in the structure's order.", "The formation energy is relative to ω-Zr (lower in r²SCAN than its usual form), α-rhombohedral B and rhombohedral Sb.", "Our list of phases has no other structure of this formula, so none was compared."], "values": {"formation_energy_eV_per_atom": -0.891, "energy_above_hull_meV_per_atom": 0, "cohesive_energy_eV_per_atom": 5.59, "band_gap_eV": 0.0, "states_at_fermi_level_per_eV_per_atom": 0.31, "unenhanced_sommerfeld_coefficient_mJ_per_K2_per_mol_of_atoms": 0.74, "density_g_per_cm3": 7.64, "volume_Å3_per_atom": 20.09, "magnetic_order": "none", "formation_energy_with_spin_orbit_eV_per_atom": -0.891, "band_gap_with_spin_orbit_eV": 0.0, "states_at_fermi_level_with_spin_orbit_per_eV_per_atom": 0.31, "dimensions_of_bonding": 3, "is_polar": false, "nearest_neighbours_Å": {"Zr–B": 2.45, "Zr–Zr": 2.89, "Zr–Sb": 2.95}, "neighbours": {"Zr1": "8 Zr (2 at 2.89 and 6 at 3.64 Å) and 6 Sb at 2.97 Å", "Zr2": "2 B at 2.45 Å (72° apart), 5 Sb (2 at 2.95, 1 at 3.12 and 2 at 3.22 Å) and 10 Zr (2 at 3.43, 4 at 3.51 and 4 at 3.64 Å)", "B": "6 Zr at 2.45 Å [BZr₆ octahedron]", "Sb": "9 Zr at 2.95 to 3.22 Å and 2 Sb at 3.36 Å"}, "lowest_mixture_of_other_formulas": [{"formula": "Zr10BSb6", "space_group": "P-31m", "share_of_atoms": 0.809, "formation_energy_eV_per_atom": -0.865, "structure_is_by_analogy": true}, {"formula": "ZrB2", "space_group": "P6/mmm", "share_of_atoms": 0.095, "formation_energy_eV_per_atom": -1.063, "structure_is_from": "the Materials Project"}, {"formula": "ZrSb", "space_group": "Cmcm", "share_of_atoms": 0.095, "formation_energy_eV_per_atom": -0.814, "structure_is_from": "the Materials Project"}], "energy_above_that_mixture_meV_per_atom": -13}, "structure": {"cell": {"a": 8.492, "c": 5.789}, "sites": [["Zr", "4d", "1/3", "2/3", 0], ["Zr", "6g", 0.2334, 0, 0.25], ["B", "2b", 0, 0, 0], ["Sb", "6g", 0.601, 0, 0.25]], "relaxed_in": "r²SCAN", "before_relaxation": {"source": "a calculated one from the Open Quantum Materials Database", "space_group": "P6_3/mcm", "cell": {"a": 8.516, "c": 5.801}, "sites": [["Zr", "4d", "1/3", "2/3", 0], ["Zr", "6g", 0.2336, 0, 0.25], ["B", "2b", 0, 0, 0], ["Sb", "6g", 0.6011, 0, 0.25]]}}, "notes_on_the_results": {"notes": ["The relaxed crystal is itself among the listed phases, one from OQMD.", "No lower state came from starting with parallel spins."]}, "run_times": {"relaxation_and_ground_state": ["The learned potential PET-MAD, first guess at the structure, which DFT may not use (18 atoms): 11 s on 4 vCPUs (Intel Xeon).", "r²SCAN single point, 5 runs (18 atoms): from 14 s (36 k-points, spin-polarised) to 71 s (150 k-points, spin-polarised, light settings) on 4 vCPUs, summing to 3.1 min.", "r²SCAN relaxation (18 atoms, 175 k-points, 5 steps): 9 s on 16 vCPUs (AMD EPYC 9R45).", "r²SCAN single point with band energies (18 atoms, 175 k-points, bands at 78 k-points): 40 s on 4 vCPUs (Intel Xeon 6975P-C).", "r²SCAN single point with density of states (18 atoms, 80 k-points, 640-point k-mesh for the density of states): 7 s on 16 vCPUs (AMD EPYC).", "r²SCAN+SOC single point with density of states (18 atoms, 80 k-points, 640-point k-mesh for the density of states): 37 s on 16 vCPUs (Intel Xeon).", "Together these used 30 vCPU-minutes."]}}